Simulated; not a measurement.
{"formula": "Y2Cu3AuGe4", "space_group": "P-4m2", "property": "plasma frequency and Fermi velocity", "method": {"name": "r²SCAN", "program": "The DFT code and BoltzTraP2 26.3.1", "known_error": "In our tests on 28 metals, its plasma frequencies missed the measured ones by 13% in the median and were mostly too high, most of all in the magnets Fe and FeSn, at 1.7 and 2.6 times the measured."}, "notes": ["BoltzTraP2 interpolated the bands from 5024 irreducible k-points. The sums over the Fermi surface are at 300 K, without spin–orbit coupling. The plasma frequency is Drude's, unscreened. All electrons are taken to have one mean free path λ, which isn't calculated. Correlations that make electrons heavier are left out."], "values": {"plasma_frequency_eV": 4.46, "rms_fermi_velocity_1e5_m_per_s": 6.11, "resistivity_times_mean_free_path_1e-16_ohm_m2": 16.2, "lowest_plasma_frequency_eV": 4.17, "highest_plasma_frequency_eV": 4.59, "resistivity_times_mean_free_path_along_best_axis_1e-16_ohm_m2": 15.3, "resistivity_times_mean_free_path_along_worst_axis_1e-16_ohm_m2": 18.3}, "structure": {"cell": {"a": 4.137, "c": 10.229}, "sites": [["Y", "2g", 0, 0.5, 0.2523], ["Cu", "1a", 0, 0, 0], ["Cu", "2g", 0, 0.5, 0.6287], ["Au", "1b", 0.5, 0.5, 0], ["Ge", "1c", 0.5, 0.5, 0.5], ["Ge", "1d", 0, 0, 0.5], ["Ge", "2g", 0, 0.5, 0.8562]], "relaxed_in": "r²SCAN", "starting_structure": "a calculated one from the Alexandria database"}, "ground_state": {"method": "r²SCAN", "program": "dft", "energy_above_hull_meV_per_atom": 60, "magnetic_order": "none"}, "notes_on_the_results": {"notes": ["The plasma frequency is 4.59 eV in the ab plane and 4.17 along c, with a root mean square of 4.46. On their own k-mesh, these sums have 0.36 states per eV and atom at the Fermi level.", "The resistivity times λ is 15.3 × 10⁻¹⁶ Ω m² in the ab plane and 18.3 along c, with a harmonic mean of 16.2."]}, "run_times": {"this_property": ["r²SCAN single point with band energies (10 atoms, 256 k-points, bands at 50 k-points): 16 s on 4 vCPUs (AMD EPYC).", "r²SCAN single point with band energies, 14 runs (10 atoms, 256 k-points): from 11 s (bands at 126 k-points) to 68 s (bands at 320 k-points) on 16 vCPUs, summing to 8.1 min.", "BoltzTraP2, band interpolation and Boltzmann transport, 5 runs (10 atoms, 5 bands): from 6 s (50 irreducible k-points) to 35 s (1,887 irreducible k-points) on 4 vCPUs (AMD EPYC), summing to 71 s.", "BoltzTraP2, band interpolation and Boltzmann transport (10 atoms, 5 bands, 5,024 irreducible k-points): 1.9 min on 32 vCPUs (Intel Xeon).", "Together these used 3.2 vCPU-hours."]}}